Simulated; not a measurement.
{"formula": "Y2Mg3Al2", "space_group": "Cmmm", "property": "relaxed structure and formation energy", "method": {"name": "r²SCAN", "program": "dft", "known_error": "On alloys and other crystals with few anions or none in our tests, it missed measured formation enthalpies by 0.05 eV per atom and volumes by 1.5% on average. Its competing phases and elements may have used any of our builds. Put on one zero, their energies agreed within 0.13 meV per atom in nine of ten, but about one magnetic run in fifty ended in another state."}, "notes": ["A learned potential took the relaxation's first steps, and DFT finished it. No distortion of lower symmetry was looked for, except any that an order of spins or orbitals brings, so the crystal may be unstable against one.", "The hull is built from a list of measured and predicted phases of these elements, in the same method. Most of those were relaxed by a learned potential and then loosely by DFT, which in a few left the potential's cell as it was.", "In our tests the cohesive energies of 22 transition metals missed by 0.4 eV per atom on average, and a compound carries its elements' errors in proportion.", "The states at the Fermi level are averaged over about 0.1 eV.", "A label such as Mg1 counts that element's sites, in the structure's order.", "The formation energy is relative to hcp Y (ferromagnetic in r²SCAN, unlike the real metal; the moments lower that metal by about 40 meV per Y atom), hcp Mg and fcc Al.", "Our list of phases has no other structure of this formula, so none was compared."], "caution": "Some of these results are doubtful; see the notes after them.", "structure": {"cell": {"a": 4.44, "b": 21.441, "c": 3.509}, "sites": [["Y", "4i", 0, 0.1628, 0], ["Mg", "2a", 0, 0, 0], ["Mg", "4j", 0, 0.4247, 0.5], ["Al", "4j", 0, 0.2834, 0.5]], "relaxed_in": "r²SCAN", "before_relaxation": {"source": "a calculated one from the Alexandria database", "space_group": "Cmmm", "cell": {"a": 4.489, "b": 21.412, "c": 3.478}, "sites": [["Y", "4i", 0, 0.162, 0], ["Mg", "2a", 0, 0, 0], ["Mg", "4j", 0, 0.4256, 0.5], ["Al", "4j", 0, 0.2838, 0.5]]}}, "values": {"formation_energy_eV_per_atom": -0.258, "energy_above_hull_meV_per_atom": 54, "cohesive_energy_eV_per_atom": 3.2, "band_gap_eV": 0.0, "states_at_fermi_level_per_eV_per_atom": 0.47, "unenhanced_sommerfeld_coefficient_mJ_per_K2_per_mol_of_atoms": 1.12, "density_g_per_cm3": 3.03, "volume_Å3_per_atom": 23.86, "magnetic_order": "none", "dimensions_of_bonding": 3, "is_polar": false, "nearest_neighbours_Å": {"Al–Al": 2.64, "Mg–Al": 3.03, "Y–Al": 3.06, "Mg–Mg": 3.23}, "neighbours": {"Y": "6 Al (4 at 3.06 and 2 at 3.12 Å), 5 Mg (4 at 3.40 and 1 at 3.49 Å) and 2 Y at 3.51 Å", "Mg1": "10 Mg (8 at 3.26 and 2 at 3.51 Å) and 2 Y at 3.49 Å [cuboctahedron]", "Mg2": "1 Al at 3.03 Å, 7 Mg (1 at 3.23, 4 at 3.26 and 2 at 3.51 Å) and 4 Y at 3.40 Å [cuboctahedron]", "Al": "2 Al at 2.64 Å (114° apart), 1 Mg at 3.03 Å and 6 Y (4 at 3.06 and 2 at 3.12 Å)"}, "lowest_mixture_of_other_formulas": [{"formula": "YMgAl", "space_group": "P-62m", "share_of_atoms": 0.857, "formation_energy_eV_per_atom": -0.364, "structure_is_from": "the Materials Project"}, {"formula": "Mg", "share_of_atoms": 0.143}], "energy_above_that_mixture_meV_per_atom": 54}, "notes_on_the_results": {"notes": ["In a separate calculation of its elastic constants at 0 K, a strain lowered the structure's energy, so it came out mechanically unstable. These values are for it undistorted.", "The relaxed crystal is itself among the listed phases, one from Alexandria.", "No lower state came from starting with parallel or opposed spins."]}, "run_times": {"relaxation_and_ground_state": ["The learned potential PET-MAD, first guess at the structure, which DFT may not use (7 atoms): 11 s on 4 vCPUs (Intel Xeon).", "r²SCAN single point, 13 runs: from 3 s (7 atoms, 200 k-points, light settings) to 19 s (14 atoms, 120 k-points, spin-polarised, light settings) on 4 vCPUs, summing to 2.2 min.", "r²SCAN relaxation, 2 runs (7 atoms): 14 s (270 k-points, 6 steps) and 17 s (560 k-points, 4 steps) on 4 vCPUs.", "r²SCAN single point with band energies (7 atoms, 288 k-points, bands at 246 k-points): 10 s on 4 vCPUs (AMD EPYC 9R45).", "Together these used 12 vCPU-minutes."]}}